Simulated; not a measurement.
{"formula": "AgCd2AlO4", "space_group": "I-42m", "property": "point defect", "of": {"defect": "Al on Cd's site"}, "method": {"name": "r²SCAN supercell at one k-point, searched from several starting structures in PBEsol, relaxed in VASP, given its energies by single points in our DFT code, corrected for its size, and set against HSE06's band edges", "program": "VASP 6.6.1 for the supercells' structures, with our DFT code for their energies, our DFT code for the band edges and the permittivity, and pydefect 0.10.1 for the correction", "known_error": "This sort of defect wasn't checked systematically, but donors' levels deeper than 0.1 eV were 0.4 eV from measured ones on average, and anion vacancies' 0.6 eV; formation energies were 0.5 eV off for Schottky and Frenkel pairs, nearly all in halides, and a like calculation of neutral oxygen vacancies was 0.8 eV off. All those tests but the oxygen vacancies' had VASP's energies for the supercells, and not our DFT code's. The cells weren't relaxed again in our DFT code, which would usually change the energies only slightly."}, "notes": ["Charges from +1 to −1 were calculated, in a supercell of 64 atoms whose images lie 10.2 Å apart. There, at one mean-value k-point, away from Γ, VASP relaxed ten defect structures with PBEsol, and then, with r²SCAN, the best at each charge that the defect held. A relaxation stops, often at its first step in the second functional, once it is predicted to gain under 4 meV more in the first or 8 meV in the second, and that gain is counted. One that runs out of steps may have up to 50 meV left. The size correction (after Kumagai and Oba) uses a static permittivity of 9.7 to 19.1 by axis.", "Only the nearest neighbours are listed, so longer bonds may be left out.", "The remaining notes are on the crystal's structure and ground state.", "r²SCAN puts Cu's and Ag's filled d levels too high, so such a compound's gap is typically 0.8 to 1.5 eV too narrow, and can close."], "caution": "Some of these results are doubtful; see the notes after them.", "structure": {"cell": {"a": 5.116, "c": 8.756}, "sites": [["Ag", "2a", 0, 0, 0], ["Cd", "4d", 0, 0.5, 0.25], ["Al", "2b", 0, 0, 0.5], ["O", "8i", 0.2011, 0.2011, 0.3854]], "relaxed_in": "r²SCAN", "starting_structure": "a calculated one from the Alexandria database"}, "values": {"host_band_gap_eV": 1.36, "stable_charges": [1, 0], "further_charges_may_be_stable": true, "transition_levels": [{"charges": "+1/0", "above_valence_band_eV": 1.34, "below_conduction_band_eV": 0.02, "kind": "shallow donor"}], "formation_energy_with_fermi_level_at_valence_band_top_eV": {"+1": -1.04, "0": 0.3}, "formation_energy_with_fermi_level_in_mid_gap_eV": -0.36, "growth_for_these_energies": {"chemical_potentials_from_elements_at_0_K_eV": {"Al": -6.89, "Cd": -1.6}, "in_equilibrium_with": ["the phases into which the crystal would decompose, in its place", "elemental Ag", "solid CdO from the Materials Project", "solid AgAlO₂ from the Materials Project", "solid Al₂O₃ from the Materials Project"]}}, "ground_state": {"method": "r²SCAN", "program": "our DFT code", "energy_above_hull_meV_per_atom": 93, "magnetic_order": "none"}, "notes_on_the_results": {"notes": ["Aligned by the mean electrostatic potential, HSE06's valence-band top lies 0.81 eV below r²SCAN's, and its conduction-band bottom 0.30 eV above r²SCAN's, whose gap is 0.25 eV with the supercell's settings. Unless it is said below, a deep level stays put while those edges move, so its depth changes by that edge's shift.", "The formation energies and levels are from single points in our DFT code with r²SCAN, at the same k-point, on the structures that VASP relaxed: the perfect cell's and the defect's at a charge of +1. The elements' energies are our DFT code's too, as the chemical potentials are. The structures, the spins, the orbitals that decide which states count and the band masses are VASP's. So are r²SCAN's own gap and band edges above.", "The level (+1/0) is shallow: no deeper state of its electron was found by a search that began in PBEsol, and a hydrogen-like model with a calculated band mass of 0.24 free-electron masses binds it by roughly 0.022 eV.", "At a charge of +1, it has 4 O at 1.80 Å, where Cd had 4 O at 2.19 Å.", "By these energies the crystal can't form from O₂ at 1000 K and 1 bar (−1.10 eV for O), so, of the growths that its competing phases allow, the one that needs the least of that gas is taken, whether or not it is the best. These energies put the crystal 93 meV per atom above its competing phases of other formulas, so it is taken as level with them, which narrows the chemical potentials' range or fixes them.", "At a charge of −1 the extra electrons spread widely from each of the search's usual starting structures that settled in PBEsol, whose conduction band lies too low. So four distorted starting structures were relaxed again at a k-point where that band lies 0.90 eV higher. None gave a settled structure with those electrons localised in the gap. A DX centre isn't ruled out.", "With the Fermi level less than 1.04 eV above the valence-band top its energy is below zero, so it would form until it had pushed the Fermi level back. No growth is in equilibrium with so unstable a crystal. Its own atoms' chemical potentials are on average 0.09 eV higher than those that are used, and one element's may be many times that, which would shift the formation energies, but not the levels."]}, "run_times": {"this_property": ["Our DFT code, r²SCAN single point (8 atoms, 75 k-points): 6 s on 4 vCPUs (AMD EPYC).", "Our DFT code, HSE06 single point with band energies (8 atoms, 147 k-points, bands at 2 k-points): 8.9 min on 16 vCPUs (AMD EPYC).", "Our DFT code, r²SCAN single point with band energies (8 atoms, 6×6×6 k-mesh, bands at 4 k-points): 7 s on 4 vCPUs (AMD EPYC).", "Our DFT code, r²SCAN DFPT Γ-point phonons, permittivity and Born charges with their ground state (8 atoms, 300 k-points, 9×9×9 k-mesh for the density and further k-points of its own for the field's response): 67 s on 16 vCPUs (AMD EPYC).", "Our DFT code, r²SCAN DFPT Γ-point phonons with their ground state (8 atoms, 12×12×12 k-mesh): 79 s on 16 vCPUs (AMD EPYC).", "pydefect, finite-size charge corrections, 9 runs: 2 to 3 s each on 4 vCPUs (AMD EPYC), summing to 21 s.", "Our DFT code, r²SCAN single point, 2 runs (64 atoms, 1 k-point): 44 s (charged cell) and 65 s on 4 vCPUs (Intel Xeon).", "Its runs, timed or not, include those on the perfect crystal, and any on an element, but not those behind its hull of competing phases."]}}